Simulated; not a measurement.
{"formula": "LuPtGe", "space_group": "Pnma", "property": "Bader charges", "method": {"name": "r²SCAN, with Bader's analysis of the density", "program": "our DFT code", "known_error": "In our tests on over 100 crystals, our DFT code's and VASP's mean charges of an element differed by 0.01 e in the median, and by about 0.3 e at most, in perchlorates, where our DFT code's match a calculation with all the electrons."}, "notes": ["A Bader charge is not an oxidation state: in a salt it's usually smaller, and in an alloy it also counts how the atoms share the space.", "Our own script averages the atoms' charges, and gives any maximum of the density on a bond between two like atoms of a non-metal or metalloid to those atoms.", "Electrons between the atoms, as in an electride, count as an atom's unless the density has a maximum there.", "The values leave out spin–orbit coupling."], "values": {"mean_charges_e": {"Lu": 1.75, "Pt": -1.57, "Ge": -0.17}, "mean_basin_volumes_Å3": {"Lu": 14.1, "Pt": 24.3, "Ge": 17.1}}, "structure": {"cell": {"a": 6.866, "b": 4.295, "c": 7.526}, "sites": [["Lu", "4c", 0.0027, 0.25, 0.2033], ["Pt", "4c", 0.2946, 0.25, 0.9164], ["Ge", "4c", 0.1907, 0.25, 0.5908]], "relaxed_in": "r²SCAN", "starting_structure": "a calculated one from the Materials Project"}, "ground_state": {"method": "r²SCAN", "program": "our DFT code", "energy_above_hull_meV_per_atom": 0, "magnetic_order": "none"}, "run_times": {"this_property": ["Our DFT code, r²SCAN single point with Bader charges (12 atoms, 400 k-points): 21 s on 16 vCPUs (AMD EPYC)."]}}